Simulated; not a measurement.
{"material": "amorphous Sc₀.₉Hf₀.₁O₁.₅₅ on Si", "family": "amorphous insulators on silicon, germanium and other cubic channels", "design": {"channel": "Si", "host": "Sc", "guest": "Hf", "share": 0.1, "nitrogen": 0}, "what": "one periodic stack of amorphous Sc₀.₉Hf₀.₁O₁.₅₅ and Si(001), with two interfaces", "formula": "Hf5Sc42O89Si88", "method": "A stack is periodic, with two abrupt interfaces on Si(001), and has no native oxide, interlayer, hydrogen or fixed charge. The insulator has just enough extra anions to take the electrons of the faces' cut bonds. The insulator was melted and quenched between the faces by the learned potential PET-MAD, with every mass set to 25 u, under restraints that keep the channel whole, its back bonds free of anions, the anions apart and the film unpolarised. Then r²SCAN relaxed it for up to about eight steps at one k-point, with the channel's inner planes held, and lined up the two sides by the potentials at their atoms. The insulator's edges are medians over 6 cells of the glass alone, which PET-MAD quenched and r²SCAN relaxed. They are from PBE0 with 1/ε∞ of exact exchange, in one snapshot of PET-MAD's zero-point and 300 K vibrations. The channel's edges are HSE06's at r²SCAN's lattice, with the valence edge raised as spin–orbit coupling raises r²SCAN's. The code is our DFT code, but for the channel's lattice and spin–orbit shift and the glass's ε∞, which are VASP's.", "check_against_measurements": {"summary": "This method failed its check, against internal photoemission from one group on 12 channels and photoemission from seven groups on silicon. Between channels, a change in the insulator's conduction edge over the channel's valence edge was 0.68 eV off (root mean square), where 0.5 was allowed and predicting no change gives 0.70. A change of insulator was 0.69 eV off for electrons, against 0.64, and 0.87 for holes, against 0.92. Without silica, both were about twice as far off as predicting no change. Against internal photoemission, the conduction edges of insulators other than silica lay 0.5 eV too low on silicon, on average, and 0.5 eV too high on germanium. Barriers for holes were 0.7 eV too high on average, and Al₂O₃'s and HfO₂'s on silicon 0.9 to 2.3 eV too high. Nine of the alloy channels weren't compared, SiGe among them. The channel's gap, which the barrier for electrons subtracts, is unchecked, as are the density, the permittivity and the bonds.", "properties": {}}, "caveats": ["The potential feels no long-range field, and it sets where the ions near the interface end up, and so the interface's dipole. Melting eight pairs again in r²SCAN moved their mean barriers by up to 0.7 eV, and the standard errors leave that out.", "A stack has a gap if r²SCAN gives it over 0.3 eV at its one k-point. The others are averaged in, and the mean is unsound if they are the majority.", "By our own rule, a cell is partly crystallised if its cations' strongest Bragg peak is over half a perfect crystal's. Glassy ones have 0.15 to 0.4 of it, and some lie between.", "The hybrid's gaps of these glasses can miss those of real films by about 2 eV either way. Silica's is 9.9 eV against a measured 8.9 (Afanas'ev and Stesmans, 2000)."], "against_photoemission": "This very pair wasn't compared. In the check's Sc₂O₃ on Si, the insulator's conduction edge over the channel's valence edge is 0.33 eV below one group's measured value, and the barrier for holes is 0.51 eV above what follows from that group's gap of the insulator. This design may miss by another amount.", "this_stack": {"electron_barrier_ev": 1.136, "hole_barrier_ev": 3.594, "r2scan_gap_at_one_k_point_ev": 1.295}, "mean_of_all_stacks": {"electron_barrier_ev": 1.532, "hole_barrier_ev": 3.198, "percent_with_a_gap": 100.0}, "partly_crystallised": false, "strongest_bragg_peak_of_the_cations": 0.262, "mean_atom_of_the_channel_faces": {"bonds_to_insulator_anions": 2.0, "bonds_to_insulator_cations": 0.0, "bonds_along_the_face": 0.0, "share_with_under_four_bonds": 0.0}, "largest_force_left_ev_angstrom": 0.343, "quench_ps": 13.8, "structure_from_learned_potential": {"lattice_angstrom": [[10.88, 0.0, 0.0], [0.0, 10.88, 0.0], [0.0, 0.0, 31.544]], "sites_fractional": [["Si", 0.0269, 0.0103, 0.43], ["Si", 0.2406, 0.2152, 0.4321], ["Si", 0.0195, 0.512, 0.4346], ["Si", 0.2307, 0.7171, 0.4323], ["Si", 0.519, 0.017, 0.4303], ["Si", 0.7206, 0.2322, 0.4308], ["Si", 0.5262, 0.5099, 0.4304], ["Si", 0.7306, 0.7233, 0.4349], ["Si", 0.1287, 0.3683, 0.3922], ["Si", 0.3764, 0.1171, 0.3854], ["Si", 0.1305, 0.8665, 0.3882], ["Si", 0.3759, 0.6159, 0.3893], ["Si", 0.6277, 0.3737, 0.3846], ["Si", 0.8761, 0.1236, 0.3917], ["Si", 0.6312, 0.8722, 0.3907], ["Si", 0.8758, 0.6194, 0.391], ["Si", 0.9987, 0.2505, 0.3471], ["Si", 0.249, 0.9944, 0.3439], ["Si", 0.9966, 0.7478, 0.3461], ["Si", 0.2493, 0.4942, 0.3461], ["Si", 0.4974, 0.2497, 0.3439], ["Si", 0.7523, 0.9993, 0.3465], ["Si", 0.4988, 0.7501, 0.3469], ["Si", 0.7539, 0.5007, 0.3444], ["Si", 0.125, 0.125, 0.3018], ["Si", 0.375, 0.375, 0.3018], ["Si", 0.125, 0.625, 0.3018], ["Si", 0.375, 0.875, 0.3018], ["Si", 0.625, 0.125, 0.3018], ["Si", 0.875, 0.375, 0.3018], ["Si", 0.625, 0.625, 0.3018], ["Si", 0.875, 0.875, 0.3018], ["Si", 0.0, 0.0, 0.2587], ["Si", 0.25, 0.25, 0.2587], ["Si", 0.0, 0.5, 0.2587], ["Si", 0.25, 0.75, 0.2587], ["Si", 0.5, 0.0, 0.2587], ["Si", 0.75, 0.25, 0.2587], ["Si", 0.5, 0.5, 0.2587], ["Si", 0.75, 0.75, 0.2587], ["Si", 0.125, 0.375, 0.2156], ["Si", 0.375, 0.125, 0.2156], ["Si", 0.125, 0.875, 0.2156], ["Si", 0.375, 0.625, 0.2156], ["Si", 0.625, 0.375, 0.2156], ["Si", 0.875, 0.125, 0.2156], ["Si", 0.625, 0.875, 0.2156], ["Si", 0.875, 0.625, 0.2156], ["Si", 0.0, 0.25, 0.1725], ["Si", 0.25, 0.0, 0.1725], ["Si", 0.0, 0.75, 0.1725], ["Si", 0.25, 0.5, 0.1725], ["Si", 0.5, 0.25, 0.1725], ["Si", 0.75, 0.0, 0.1725], ["Si", 0.5, 0.75, 0.1725], ["Si", 0.75, 0.5, 0.1725], ["Si", 0.125, 0.125, 0.1293], ["Si", 0.375, 0.375, 0.1293], ["Si", 0.125, 0.625, 0.1293], ["Si", 0.375, 0.875, 0.1293], ["Si", 0.625, 0.125, 0.1293], ["Si", 0.875, 0.375, 0.1293], ["Si", 0.625, 0.625, 0.1293], ["Si", 0.875, 0.875, 0.1293], ["Si", 0.9999, 0.9984, 0.0839], ["Si", 0.2454, 0.2572, 0.0851], ["Si", 0.9983, 0.4987, 0.0847], ["Si", 0.251, 0.754, 0.0857], ["Si", 0.4986, 0.0004, 0.0855], ["Si", 0.75, 0.2532, 0.084], ["Si", 0.501, 0.4971, 0.0855], ["Si", 0.7488, 0.756, 0.085], ["Si", 0.1207, 0.3779, 0.038], ["Si", 0.3758, 0.1331, 0.0443], ["Si", 0.1357, 0.8816, 0.0392], ["Si", 0.3743, 0.6241, 0.0444], ["Si", 0.6288, 0.3821, 0.0387], ["Si", 0.8719, 0.1243, 0.0403], ["Si", 0.6243, 0.8814, 0.0399], ["Si", 0.8766, 0.6309, 0.0427], ["Si", 0.0112, 0.2283, 0.9953], ["Si", 0.2391, 0.0398, 0.9962], ["Si", 0.0266, 0.7316, 0.0005], ["Si", 0.2341, 0.527, 0.9974], ["Si", 0.5145, 0.2354, 0.9992], ["Si", 0.724, 0.0296, 0.9939], ["Si", 0.5105, 0.7347, 0.001], ["Si", 0.7306, 0.539, 0.9965], ["O", 0.5843, 0.7878, 0.563], ["O", 0.6256, 0.9681, 0.8224], ["Sc", 0.4585, 0.6009, 0.8365], ["Sc", 0.3534, 0.6874, 0.7384], ["O", 0.9093, 0.5472, 0.7709], ["O", 0.3856, 0.6659, 0.5657], ["O", 0.9639, 0.012, 0.5767], ["O", 0.2026, 0.1096, 0.5491], ["Sc", 0.0374, 0.0532, 0.5218], ["O", 0.1288, 0.6298, 0.9851], ["O", 0.6417, 0.4906, 0.7258], ["Sc", 0.2045, 0.6888, 0.8574], ["O", 0.1137, 0.4344, 0.7918], ["O", 0.8316, 0.0734, 0.7417], ["O", 0.7405, 0.3036, 0.4764], ["O", 0.6502, 0.1114, 0.6163], ["O", 0.975, 0.0423, 0.8811], ["O", 0.5066, 0.1495, 0.5438], ["O", 0.6157, 0.2337, 0.7862], ["O", 0.7056, 0.3034, 0.5621], ["Sc", 0.7201, 0.6163, 0.9024], ["O", 0.8076, 0.6935, 0.7066], ["Sc", 0.0969, 0.2877, 0.571], ["O", 0.7816, 0.5123, 0.9496], ["Sc", 0.1342, 0.8239, 0.6914], ["O", 0.0832, 0.6955, 0.6473], ["O", 0.7813, 0.4861, 0.8614], ["Sc", 0.5105, 0.3712, 0.7655], ["O", 0.4528, 0.0024, 0.761], ["O", 0.4968, 0.4351, 0.4728], ["O", 0.9446, 0.2554, 0.9509], ["O", 0.4904, 0.2961, 0.8757], ["Sc", 0.0097, 0.0302, 0.6351], ["Sc", 0.6693, 0.997, 0.8833], ["O", 0.1922, 0.4325, 0.5967], ["O", 0.0302, 0.8134, 0.7473], ["O", 0.7715, 0.9895, 0.9464], ["O", 0.3069, 0.8466, 0.7119], ["O", 0.3961, 0.7661, 0.8614], ["O", 0.8804, 0.3097, 0.7114], ["O", 0.7611, 0.808, 0.8889], ["O", 0.6198, 0.6399, 0.9839], ["O", 0.1806, 0.6091, 0.7193], ["O", 0.2531, 0.6783, 0.7958], ["Sc", 0.2716, 0.2497, 0.6589], ["Sc", 0.7552, 0.4615, 0.6044], ["O", 0.1335, 0.1119, 0.4479], ["O", 0.2989, 0.136, 0.7076], ["Sc", 0.5219, 0.4986, 0.6754], ["O", 0.2449, 0.1818, 0.8728], ["O", 0.3013, 0.4898, 0.9542], ["Hf", 0.5327, 0.2576, 0.6053], ["O", 0.9676, 0.7871, 0.9581], ["Sc", 0.9735, 0.3276, 0.6543], ["Sc", 0.9014, 0.705, 0.6497], ["Sc", 0.6408, 0.0562, 0.7633], ["O", 0.1476, 0.3781, 0.6864], ["Sc", 0.2259, 0.4238, 0.7439], ["Sc", 0.3546, 0.8719, 0.9155], ["O", 0.8833, 0.5059, 0.6554], ["Sc", 0.9377, 0.2053, 0.7669], ["O", 0.3795, 0.9328, 0.5511], ["Sc", 0.8585, 0.3797, 0.5204], ["O", 0.2919, 0.7591, 0.4763], ["O", 0.1237, 0.1309, 0.9853], ["O", 0.3205, 0.2345, 0.4751], ["O", 0.3867, 0.1421, 0.6229], ["Sc", 0.402, 0.16, 0.9057], ["Sc", 0.5729, 0.9845, 0.5751], ["Sc", 0.2108, 0.3473, 0.8413], ["Sc", 0.6378, 0.7074, 0.736], ["O", 0.1223, 0.6185, 0.4439], ["O", 0.8508, 0.7438, 0.5928], ["Hf", 0.4552, 0.8979, 0.8174], ["O", 0.514, 0.6948, 0.6906], ["O", 0.9422, 0.891, 0.6716], ["Sc", 0.9162, 0.2167, 0.8915], ["Sc", 0.8653, 0.8843, 0.7291], ["O", 0.3259, 0.2999, 0.7823], ["Sc", 0.4176, 0.7853, 0.5182], ["O", 0.6158, 0.6268, 0.4441], ["O", 0.3096, 0.5035, 0.8622], ["O", 0.4549, 0.9046, 0.6322], ["O", 0.3519, 0.601, 0.6421], ["O", 0.1113, 0.2036, 0.6278], ["O", 0.6567, 0.3445, 0.648], ["Sc", 0.2829, 0.1181, 0.7723], ["Sc", 0.8061, 0.1307, 0.5759], ["O", 0.7646, 0.5426, 0.5445], ["Sc", 0.0717, 0.6515, 0.7742], ["O", 0.5852, 0.1058, 0.702], ["O", 0.4445, 0.2795, 0.956], ["Sc", 0.3605, 0.0894, 0.5118], ["O", 0.4392, 0.7859, 0.96], ["O", 0.9604, 0.2171, 0.5279], ["O", 0.0398, 0.3502, 0.8675], ["O", 0.1021, 0.1371, 0.7905], ["O", 0.4552, 0.9639, 0.4733], ["O", 0.966, 0.4585, 0.4784], ["Sc", 0.6626, 0.3176, 0.8427], ["Hf", 0.9393, 0.4664, 0.8301], ["Sc", 0.427, 0.9989, 0.6957], ["O", 0.5594, 0.4663, 0.8122], ["O", 0.735, 0.1713, 0.8778], ["O", 0.4138, 0.369, 0.6422], ["O", 0.1747, 0.9508, 0.6445], ["O", 0.3085, 0.0244, 0.9501], ["O", 0.4748, 0.3789, 0.5599], ["Hf", 0.4831, 0.7239, 0.6204], ["O", 0.0375, 0.6335, 0.8393], ["Sc", 0.3605, 0.4922, 0.5867], ["O", 0.6861, 0.8777, 0.7422], ["Sc", 0.2919, 0.0015, 0.6015], ["Sc", 0.8237, 0.4955, 0.7188], ["Sc", 0.9051, 0.8911, 0.9151], ["Sc", 0.4307, 0.4398, 0.9144], ["Sc", 0.1468, 0.0301, 0.8549], ["O", 0.9795, 0.9535, 0.474], ["O", 0.7286, 0.9918, 0.5477], ["O", 0.9363, 0.3706, 0.589], ["O", 0.1788, 0.858, 0.8855], ["Sc", 0.5682, 0.3081, 0.5103], ["O", 0.7752, 0.7632, 0.482], ["O", 0.3961, 0.4881, 0.7284], ["O", 0.478, 0.9934, 0.8863], ["Sc", 0.7293, 0.1882, 0.6783], ["O", 0.5452, 0.57, 0.8927], ["O", 0.6063, 0.5806, 0.6214], ["O", 0.877, 0.1639, 0.641], ["Hf", 0.7504, 0.7262, 0.5436], ["O", 0.8584, 0.2994, 0.8118], ["O", 0.6134, 0.1292, 0.9827], ["O", 0.2913, 0.9839, 0.8179], ["O", 0.6084, 0.1352, 0.4455], ["Sc", 0.1795, 0.5488, 0.6557], ["O", 0.4965, 0.7306, 0.7834]]}, "structure_after_r2scan": {"lattice_angstrom": [[10.88, 0.0, 0.0], [0.0, 10.88, 0.0], [0.0, 0.0, 31.544]], "sites_fractional": [["Si", 0.028, 0.0163, 0.4301], ["Si", 0.2466, 0.2157, 0.4317], ["Si", 0.0144, 0.5091, 0.4355], ["Si", 0.2209, 0.7173, 0.4326], ["Si", 0.5156, 0.0114, 0.4298], ["Si", 0.7101, 0.2339, 0.4314], ["Si", 0.5182, 0.5194, 0.4277], ["Si", 0.7288, 0.7241, 0.4349], ["Si", 0.1298, 0.3694, 0.3936], ["Si", 0.3751, 0.1132, 0.3847], ["Si", 0.1256, 0.8685, 0.3887], ["Si", 0.3697, 0.6241, 0.3884], ["Si", 0.6217, 0.3754, 0.3848], ["Si", 0.875, 0.1296, 0.3932], ["Si", 0.6323, 0.872, 0.3905], ["Si", 0.8738, 0.6182, 0.3917], ["Si", 0.9999, 0.2517, 0.3474], ["Si", 0.2465, 0.9923, 0.3435], ["Si", 0.9947, 0.7467, 0.3462], ["Si", 0.2484, 0.4951, 0.346], ["Si", 0.4959, 0.2482, 0.3436], ["Si", 0.7535, 0.0014, 0.3468], ["Si", 0.499, 0.7519, 0.3462], ["Si", 0.7526, 0.4999, 0.3446], ["Si", 0.125, 0.125, 0.3018], ["Si", 0.375, 0.375, 0.3018], ["Si", 0.125, 0.625, 0.3018], ["Si", 0.375, 0.875, 0.3018], ["Si", 0.625, 0.125, 0.3018], ["Si", 0.875, 0.375, 0.3018], ["Si", 0.625, 0.625, 0.3018], ["Si", 0.875, 0.875, 0.3018], ["Si", 0.0, 0.0, 0.2587], ["Si", 0.25, 0.25, 0.2587], ["Si", 0.0, 0.5, 0.2587], ["Si", 0.25, 0.75, 0.2587], ["Si", 0.5, 0.0, 0.2587], ["Si", 0.75, 0.25, 0.2587], ["Si", 0.5, 0.5, 0.2587], ["Si", 0.75, 0.75, 0.2587], ["Si", 0.125, 0.375, 0.2156], ["Si", 0.375, 0.125, 0.2156], ["Si", 0.125, 0.875, 0.2156], ["Si", 0.375, 0.625, 0.2156], ["Si", 0.625, 0.375, 0.2156], ["Si", 0.875, 0.125, 0.2156], ["Si", 0.625, 0.875, 0.2156], ["Si", 0.875, 0.625, 0.2156], ["Si", 0.0, 0.25, 0.1725], ["Si", 0.25, 0.0, 0.1725], ["Si", 0.0, 0.75, 0.1725], ["Si", 0.25, 0.5, 0.1725], ["Si", 0.5, 0.25, 0.1725], ["Si", 0.75, 0.0, 0.1725], ["Si", 0.5, 0.75, 0.1725], ["Si", 0.75, 0.5, 0.1725], ["Si", 0.125, 0.125, 0.1293], ["Si", 0.375, 0.375, 0.1293], ["Si", 0.125, 0.625, 0.1293], ["Si", 0.375, 0.875, 0.1293], ["Si", 0.625, 0.125, 0.1293], ["Si", 0.875, 0.375, 0.1293], ["Si", 0.625, 0.625, 0.1293], ["Si", 0.875, 0.875, 0.1293], ["Si", 0.0002, 0.9982, 0.0841], ["Si", 0.2461, 0.2545, 0.0847], ["Si", 0.0007, 0.497, 0.0852], ["Si", 0.248, 0.7553, 0.0861], ["Si", 0.4987, 0.9993, 0.0857], ["Si", 0.7516, 0.2512, 0.0858], ["Si", 0.5006, 0.4971, 0.0871], ["Si", 0.7506, 0.7548, 0.086], ["Si", 0.1227, 0.3768, 0.0378], ["Si", 0.3735, 0.1273, 0.0432], ["Si", 0.1305, 0.879, 0.0382], ["Si", 0.3712, 0.6223, 0.0471], ["Si", 0.6315, 0.381, 0.0424], ["Si", 0.8723, 0.1249, 0.0416], ["Si", 0.6275, 0.8804, 0.0413], ["Si", 0.8774, 0.6286, 0.0443], ["Si", 0.0089, 0.2295, 0.9968], ["Si", 0.2321, 0.0354, 0.9951], ["Si", 0.0224, 0.7256, 0.0002], ["Si", 0.2363, 0.5275, 0.9985], ["Si", 0.5193, 0.2365, 0.0042], ["Si", 0.7253, 0.0302, 0.9964], ["Si", 0.5127, 0.729, 0.0068], ["Si", 0.7315, 0.5341, 0.0003], ["O", 0.5643, 0.7791, 0.5633], ["O", 0.5778, 0.9571, 0.8229], ["Sc", 0.4799, 0.6008, 0.8403], ["Sc", 0.3424, 0.6745, 0.735], ["O", 0.9237, 0.533, 0.7697], ["O", 0.3622, 0.6648, 0.5678], ["O", 0.9497, 0.0075, 0.5757], ["O", 0.1901, 0.108, 0.5474], ["Sc", 0.0243, 0.0597, 0.5215], ["O", 0.1284, 0.6271, 0.9857], ["O", 0.6309, 0.4882, 0.7263], ["Sc", 0.2134, 0.6884, 0.8592], ["O", 0.1398, 0.4538, 0.7985], ["O", 0.8181, 0.0599, 0.749], ["O", 0.7108, 0.3081, 0.4776], ["O", 0.632, 0.1087, 0.6144], ["O", 0.0013, 0.0432, 0.8892], ["O", 0.493, 0.1392, 0.5424], ["O", 0.6103, 0.2264, 0.7869], ["O", 0.6906, 0.3073, 0.5661], ["Sc", 0.7443, 0.6176, 0.9044], ["O", 0.7991, 0.688, 0.7107], ["Sc", 0.0724, 0.2971, 0.5707], ["O", 0.7836, 0.512, 0.953], ["Sc", 0.1211, 0.8309, 0.692], ["O", 0.0716, 0.6955, 0.6518], ["O", 0.7996, 0.4904, 0.8633], ["Sc", 0.5052, 0.3666, 0.7673], ["O", 0.4258, 0.9972, 0.7577], ["O", 0.4705, 0.4555, 0.4709], ["O", 0.9433, 0.2588, 0.9518], ["O", 0.5147, 0.3085, 0.8816], ["Sc", 0.9895, 0.0292, 0.6344], ["Sc", 0.6677, 0.9862, 0.8798], ["O", 0.1745, 0.4321, 0.5979], ["O", 0.0215, 0.8122, 0.7477], ["O", 0.7759, 0.9911, 0.9491], ["O", 0.2972, 0.837, 0.7093], ["O", 0.4087, 0.7695, 0.8622], ["O", 0.853, 0.302, 0.709], ["O", 0.7682, 0.8173, 0.8871], ["O", 0.6152, 0.6286, 0.9895], ["O", 0.175, 0.5951, 0.7231], ["O", 0.2504, 0.7204, 0.7962], ["Sc", 0.2555, 0.2499, 0.656], ["Sc", 0.7407, 0.4709, 0.6023], ["O", 0.1403, 0.1135, 0.4507], ["O", 0.2966, 0.1489, 0.7066], ["Sc", 0.507, 0.4848, 0.6748], ["O", 0.2695, 0.1967, 0.8801], ["O", 0.3092, 0.496, 0.9554], ["Hf", 0.5186, 0.2584, 0.5997], ["O", 0.9549, 0.7705, 0.957], ["Sc", 0.9548, 0.3275, 0.6539], ["Sc", 0.8892, 0.7033, 0.6535], ["Sc", 0.6222, 0.0449, 0.7646], ["O", 0.126, 0.3732, 0.6854], ["Sc", 0.2089, 0.3918, 0.7463], ["Sc", 0.3805, 0.8663, 0.9189], ["O", 0.8688, 0.5057, 0.6576], ["Sc", 0.9163, 0.2083, 0.7625], ["O", 0.3633, 0.9274, 0.5512], ["Sc", 0.8297, 0.3892, 0.5188], ["O", 0.2792, 0.7624, 0.4771], ["O", 0.1178, 0.1286, 0.9856], ["O", 0.3376, 0.233, 0.4742], ["O", 0.372, 0.1359, 0.6214], ["Sc", 0.4286, 0.1724, 0.9114], ["Sc", 0.55, 0.9771, 0.5769], ["Sc", 0.2308, 0.3542, 0.8465], ["Sc", 0.6242, 0.6979, 0.7354], ["O", 0.1154, 0.6171, 0.4466], ["O", 0.825, 0.7355, 0.5988], ["Hf", 0.415, 0.8788, 0.8087], ["O", 0.5011, 0.6847, 0.6898], ["O", 0.926, 0.8941, 0.6738], ["Sc", 0.9243, 0.2125, 0.8928], ["Sc", 0.8524, 0.8792, 0.7323], ["O", 0.3272, 0.2924, 0.7886], ["Sc", 0.4048, 0.7763, 0.5188], ["O", 0.6141, 0.6275, 0.4439], ["O", 0.3276, 0.5144, 0.865], ["O", 0.4474, 0.9, 0.6319], ["O", 0.3347, 0.5947, 0.6441], ["O", 0.0915, 0.203, 0.6254], ["O", 0.6313, 0.3399, 0.6489], ["Sc", 0.2683, 0.1203, 0.7724], ["Sc", 0.7886, 0.1259, 0.5739], ["O", 0.7547, 0.554, 0.5451], ["Sc", 0.0761, 0.6549, 0.7762], ["O", 0.5754, 0.0916, 0.7021], ["O", 0.4543, 0.2915, 0.9612], ["Sc", 0.3482, 0.0739, 0.5092], ["O", 0.441, 0.7781, 0.9654], ["O", 0.9313, 0.2164, 0.5304], ["O", 0.0493, 0.3398, 0.8667], ["O", 0.0986, 0.1911, 0.7662], ["O", 0.453, 0.9563, 0.4733], ["O", 0.9554, 0.4528, 0.4788], ["Sc", 0.673, 0.3125, 0.8417], ["Hf", 0.9532, 0.4624, 0.8305], ["Sc", 0.4109, 0.002, 0.6923], ["O", 0.5673, 0.4607, 0.8131], ["O", 0.7472, 0.1569, 0.8737], ["O", 0.3968, 0.3656, 0.6371], ["O", 0.1599, 0.9602, 0.6457], ["O", 0.287, 0.0184, 0.9458], ["O", 0.4463, 0.3718, 0.5544], ["Hf", 0.4655, 0.7162, 0.6213], ["O", 0.043, 0.6351, 0.8415], ["Sc", 0.3422, 0.4887, 0.5862], ["O", 0.6716, 0.8683, 0.7453], ["Sc", 0.2676, 0.0057, 0.5984], ["Sc", 0.8149, 0.4925, 0.7206], ["Sc", 0.9057, 0.896, 0.9186], ["Sc", 0.4524, 0.4513, 0.9209], ["Sc", 0.182, 0.0264, 0.8817], ["O", 0.976, 0.9587, 0.4739], ["O", 0.718, 0.9583, 0.5528], ["O", 0.921, 0.379, 0.5904], ["O", 0.1996, 0.8431, 0.8936], ["Sc", 0.5156, 0.3055, 0.4996], ["O", 0.7701, 0.7659, 0.4825], ["O", 0.3814, 0.4624, 0.7268], ["O", 0.5007, 0.0036, 0.9034], ["Sc", 0.7054, 0.1863, 0.6742], ["O", 0.567, 0.5795, 0.8954], ["O", 0.5818, 0.5694, 0.6205], ["O", 0.8568, 0.1621, 0.6376], ["Hf", 0.7397, 0.7555, 0.5451], ["O", 0.8576, 0.3047, 0.8114], ["O", 0.6169, 0.1324, 0.9857], ["O", 0.2724, 0.9959, 0.8234], ["O", 0.6006, 0.1328, 0.4455], ["Sc", 0.1643, 0.5447, 0.6588], ["O", 0.4851, 0.7103, 0.7807]]}, "definitions": "The barrier for holes is the channel's valence edge less the insulator's, and that for electrons is the insulator's conduction edge less the channel's. By our own rule, the glass's valence edge passes over one filled level for every 20 anions, which in oxides usually puts it 0.2 to 0.7 eV under the highest, and with nitrogen can put it further. Its conduction edge passes over up to as many empty levels that are spread over fewer than ten atoms.", "run_times": ["r²SCAN and HSE06 on the channel's crystal in our DFT code (8 atoms): 26 s on 16 vCPUs (Intel Xeon).", "melt, quench and vibrations of the glass with PET-MAD, 6 runs (102 atoms): 848 to 882 s each on 4 vCPUs (Intel Xeon).", "r²SCAN relaxation of the glass in our DFT code, 6 runs (102 atoms): 96 to 300 s each on 16 vCPUs (AMD EPYC, Intel Xeon).", "levels of the glass in our DFT code, once with HSE06 and twice with dielectric-dependent PBE0, 6 runs (102 atoms): 408 to 604 s each on 16 vCPUs (AMD EPYC, Intel Xeon).", "melt and quench of the insulator on the channel with PET-MAD, 10 runs (224 atoms): 501 to 1,150 s each on 16 vCPUs (AMD EPYC, Intel Xeon).", "r²SCAN relaxation of the stack in our DFT code, 10 runs (224 atoms): 119 to 291 s each on 16 vCPUs (AMD EPYC, Intel Xeon)."]}